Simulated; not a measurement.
{"subject": "A step of wet etching: the Si–N bond of Si(OH)₃–NH₂, attacked in water by OH⁻, with 6 further water molecules", "context": "The cluster is a free molecule that stands for one site of silicon nitride, with no lattice to hold it. The etchant is met in TMAH, KOH and ammonia baths. Clusters and etchants are crossed systematically, so this needn't be a workable etch, and one step's rate isn't a film's etch rate.", "cluster_smiles": "O[Si:1](O)(O)[NH2:2]", "etchant_smiles": "[OH-:3]", "numbered_atoms": "1 is the centre, 2 leaves it, and 3 or an atom like it attacks. Protons on N, O, S and halogens are free to move, so the names are of the starting forms.", "total_charge": -1, "method": {"search": "A learned potential (OrbMol-v2), with a correction for the solvent that we fitted to DFT, searched at random for the complexes, intermediates and saddles, with protons passing directly or by way of the other molecules. It kept only paths on which the named etchant breaks the named bond, though a water may bind the centre too, and which leave the cluster's other bonds whole. So an attack by another of the molecules, on another bond or on a capping group may be faster. Most of that search ran on a quicker network that we taught to copy the potential, which then refined the lowest. All structures are closed shells, so no path by way of radicals, or of the solid's own electrons and holes, was searched.", "structures_and_vibrations": "B3LYP-D4 in PySCF, in a C-PCM continuum of water with SMD's radii (but at least 2 Å for metals), then converged the lowest candidates, followed each saddle downhill to both its ends by relaxations in short steps, and gave the vibrations, by differences of its forces. Its basis is def2-SVP on H to F, and def2-TZVP on heavier atoms without the main groups' f functions, with diffuse functions on N, chalcogens and halogens. Every structure, vibration and energy here is from DFT or beyond. ", "energies": "Final energies are single points by PySCF, in the def2-TZVPD basis with density fitting, in SMD's continuum of water at 25 °C, with SMD18's radii for Br and I and at least 2 Å for each metal. Elements past Kr have def2's scalar-relativistic core potentials, and there is no other relativity, no spin–orbit coupling and no counterpoise correction. The second continuum is C-PCM, with 1.2 times the van der Waals radii (1.32 Å for H, and at least 2.4 Å for metals) and no surface tensions. The values in a vacuum are on the same structures. There most ions with two or more negative charges don't bind their last electrons, which only the basis holds in. CCSD(T) is a composite estimate of its basis limit in a vacuum, with ωB97M-V's solvation energy added: Hartree–Fock in quadruple zeta, MP2's correlation extrapolated from triple and quadruple zeta (both by PySCF), and Psi4's DLPNO-CCSD(T) less its local MP2 in triple zeta, with its normal cut-offs, but for a tight one on pairs and looser ones on triples. The bases are jun-cc-pV(n+d)Z for H, B to F and Al to Cl, cc-pwCVnZ for the d block, and aug-cc-pwCVnZ less its highest diffuse shell for the heavier p block, with core potentials from Cu on. The d block's outer cores and the heavier p block's d shells are correlated, and other cores are frozen. On 14 small reactions of ours, the local approximation was 0.014 eV (0.6% of their mean size) from canonical CCSD(T) on average, and at most 0.04 eV (3%), and bound every complex a little too weakly.", "charges_and_bond_orders": "Charges, Wiberg's bond orders (both in intrinsic atomic orbitals) and frontier levels are ωB97M-V's in SMD. Atoms are numbered by their lines in that point's own structure, and angles are in degrees.", "free_energies": "A free energy adds to each method's energy the zero-point and thermal terms of a rigid rotor and harmonic oscillator, with Grimme's free-rotor entropy for soft modes, at 1 mol/L. Each state is the lowest arrangement that was found for it, with no symmetry number or entropy of conformers, so values are for one bond. Changes of conformer and of hydrogen bonds, the moves of protons away from an intermediate's centre or within the reactants' and products' complexes, and a metal's uptake of water are all taken to be fast.", "barriers_and_rates": "The barrier is the largest rise in free energy along the path, from the separate reactants, their complex, or any intermediate that is reached before that rise's top. B3LYP-D4, with estimated thermal terms, judges which minima off the path are so reached. But where such a minimum seemed deep enough to raise the barrier, and its way in lay within about 30 kJ/mol of that top, ωB97M-V at 25 °C settles it for all methods. Every method's barrier is along the path that is lowest by ωB97M-V, which needn't be its own lowest. Rates are Eyring's, with no tunnelling or recrossing. The continuum is that of pure water at 25 °C at every temperature, which is a rough stand-in for a hot or concentrated bath, and its own entropy is counted in the energy. Bringing molecules together costs a gas's entropy here, so a barrier from the separate reactants probably grows too fast with temperature, by roughly 15 kJ/mol in 100 K, and these rates give no reliable activation energy."}, "known_errors": "These calculations missed their check against measurements, in every method. On 31 measured rates of molecules in water, ωB97M-V's barriers are 13 kJ/mol (17%) off on average, which is over a hundredfold in rate. It orders 49 of 53 clearly different pairs of molecules' rates rightly, but its differences are about as far off as the measured ones are large. Against 19 etch rates of Si, Ge and their compounds, each taken as one site's barrier, it's 27 kJ/mol (30%) off, and orders only 16 of 21 clear pairs rightly, so it doesn't predict selectivities. Its 22 activation energies are 30 kJ/mol (51%) too low on average. No molecule tested an oxidation, fluoride's attack on Si, or any bond of Si or Ge but Si–O, and nothing tested HfO₂, ZrO₂, a low-k film or any III–V compound but AlN. For Si–N bonds, ωB97M-V's barriers are 38 kJ/mol (40%) too low on average against six etch rates of silicon nitride, and they wrongly make it faster than silica in dilute HF. Water's own path also runs in such a bath, so a barrier above water's doesn't mean that this etchant slows the step. In our own tests, three new searches in place of the one, with an earlier and less thorough way of following them up, moved 102 barriers by 4 kJ/mol (6%) on average, 13 of them by over 10, and by at most 26. Converging and vibrating the structures again in a triple-zeta basis on every atom moved 21 smaller cases' barriers by 1.2 kJ/mol (1.4%) on average, and by at most 4. The forces leave out the grid's response. Adding it, on a finer grid, moved 34 structures' free energies by 0.3 kJ/mol on average (0.4% of a typical barrier), and by at most 3.", "separate_reactants": {"about": "The zero of every level is the cluster alone at 1 mol/L, and the etchant together with its waters at 1 mol/L, each in the continuum. The etchant's waters are arranged as in a further search, for forms with fewer hydrogen bonds, whose softer vibrations lower the free energy. ", "cluster": {"centre": "Si2", "centre's_charge": 1.91, "centre's_neighbours": [{"atoms": "Si2–N1", "group": "NH₂, which leaves", "length_ang": 1.694, "bond_order": 0.83, "charge": -1.07, "hydrogen_bonds_accepted": 0}, {"atoms": "Si2–O3", "group": "OH", "length_ang": 1.649, "bond_order": 0.73, "charge": -0.92, "hydrogen_bonds_accepted": 0, "angle_from_the_leaving_atom": 118}, {"atoms": "Si2–O4", "group": "OH", "length_ang": 1.646, "bond_order": 0.74, "charge": -0.92, "hydrogen_bonds_accepted": 0, "angle_from_the_leaving_atom": 104}, {"atoms": "Si2–O5", "group": "OH", "length_ang": 1.644, "bond_order": 0.73, "charge": -0.92, "hydrogen_bonds_accepted": 0, "angle_from_the_leaving_atom": 111}], "highest_filled_eV": -10.012, "lowest_empty_eV": 0.642}, "etchant_with_its_waters": {"molecules": "OH⁻ + 6 H₂O", "highest_filled_eV": -10.06}}, "mechanism": "associative: the centre takes a new group, and the bond breaks afterwards", "lowest_path_found": [{"point": "the reactants' complex", "molecules": "SiH₄NO₃⁻ + 7 H₂O", "free_energy_at_25_C_kJ_per_mol": {"ωB97M-V": -9.0, "PBE0-D3(BJ)": -15.9, "r²SCAN-D4": -18.8, "LC-ωPBE-D3(BJ)": -3.8, "ωB97M-V in C-PCM": -13.5}, "energy_without_thermal_terms_by_ωB97M-V_kJ_per_mol": -97.6, "centre": "Si2", "centre's_charge": 1.84, "centre's_neighbours": [{"atoms": "Si2–N5", "group": "NH₂, which leaves", "length_ang": 1.747, "bond_order": 0.71, "charge": -1.03, "hydrogen_bonds_accepted": 1}, {"atoms": "Si2–O1", "group": "O", "length_ang": 1.601, "bond_order": 0.89, "charge": -1.04, "hydrogen_bonds_accepted": 3, "angle_from_the_leaving_atom": 108}, {"atoms": "Si2–O3", "group": "OH", "length_ang": 1.656, "bond_order": 0.73, "charge": -0.95, "hydrogen_bonds_accepted": 0, "angle_from_the_leaving_atom": 112}, {"atoms": "Si2–O4", "group": "OH", "length_ang": 1.654, "bond_order": 0.73, "charge": -0.95, "hydrogen_bonds_accepted": 0, "angle_from_the_leaving_atom": 106}]}, {"point": "saddle 1", "what": "Between the two ends of its descents, Si2–O11 forms, H14 moves from O9 to O3 and H27 moves from O11 to O9.", "unstable_mode_per_cm": "175i", "that_mode_mostly_changes": ["Si2–O11"], "free_energy_at_25_C_kJ_per_mol": {"ωB97M-V": 40.5, "PBE0-D3(BJ)": 37.3, "r²SCAN-D4": 27.2, "LC-ωPBE-D3(BJ)": 42.8, "ωB97M-V in C-PCM": 43.1}, "energy_without_thermal_terms_by_ωB97M-V_kJ_per_mol": -44.5, "centre": "Si2", "centre's_charge": 1.82, "centre's_neighbours": [{"atoms": "Si2–N5", "group": "NH₃, which leaves", "length_ang": 1.92, "bond_order": 0.45, "charge": -0.76, "hydrogen_bonds_accepted": 0}, {"atoms": "Si2–O1", "group": "OH", "length_ang": 1.661, "bond_order": 0.72, "charge": -0.92, "hydrogen_bonds_accepted": 0, "angle_from_the_leaving_atom": 90}, {"atoms": "Si2–O3", "group": "OH", "length_ang": 1.647, "bond_order": 0.75, "charge": -0.94, "hydrogen_bonds_accepted": 1, "angle_from_the_leaving_atom": 92}, {"atoms": "Si2–O4", "group": "O", "length_ang": 1.592, "bond_order": 0.92, "charge": -1.05, "hydrogen_bonds_accepted": 3, "angle_from_the_leaving_atom": 98}, {"atoms": "Si2–O11", "group": "OH₂", "length_ang": 2.229, "bond_order": 0.25, "charge": -0.77, "hydrogen_bonds_accepted": 0, "angle_from_the_leaving_atom": 172}], "other_changing_bonds": [{"atoms": "O3–H14", "length_ang": 1.025, "bond_order": 0.65}, {"atoms": "O9–H14", "length_ang": 1.549, "bond_order": 0.19}, {"atoms": "O9–H27", "length_ang": 1.485, "bond_order": 0.23}, {"atoms": "O11–H27", "length_ang": 1.043, "bond_order": 0.62}], "other_imaginary_modes_counted_as_real_per_cm": ["18i"]}, {"point": "intermediate 1", "what": "an adduct", "molecules": "SiH₆NO₄⁻ + 6 H₂O", "free_energy_at_25_C_kJ_per_mol": {"ωB97M-V": -5.5, "PBE0-D3(BJ)": -3.7, "r²SCAN-D4": -11.7, "LC-ωPBE-D3(BJ)": -2.1, "ωB97M-V in C-PCM": 0.8}, "energy_without_thermal_terms_by_ωB97M-V_kJ_per_mol": -96.1, "centre": "Si2", "centre's_charge": 1.82, "centre's_neighbours": [{"atoms": "Si2–N5", "group": "NH₃, which leaves", "length_ang": 2.053, "bond_order": 0.36, "charge": -0.76, "hydrogen_bonds_accepted": 0}, {"atoms": "Si2–O1", "group": "OH", "length_ang": 1.692, "bond_order": 0.68, "charge": -0.93, "hydrogen_bonds_accepted": 0, "angle_from_the_leaving_atom": 83}, {"atoms": "Si2–O3", "group": "OH", "length_ang": 1.701, "bond_order": 0.64, "charge": -0.9, "hydrogen_bonds_accepted": 1, "angle_from_the_leaving_atom": 83}, {"atoms": "Si2–O4", "group": "O", "length_ang": 1.616, "bond_order": 0.86, "charge": -1.05, "hydrogen_bonds_accepted": 3, "angle_from_the_leaving_atom": 90}, {"atoms": "Si2–O11", "group": "OH", "length_ang": 1.773, "bond_order": 0.56, "charge": -0.9, "hydrogen_bonds_accepted": 1, "angle_from_the_leaving_atom": 171}]}, {"point": "saddle 2", "what": "Between the two ends of its descents, Si2–N5 breaks.", "unstable_mode_per_cm": "127i", "that_mode_mostly_changes": ["Si2–N5"], "free_energy_at_25_C_kJ_per_mol": {"ωB97M-V": -3.6, "PBE0-D3(BJ)": 2.2, "r²SCAN-D4": -6.5, "LC-ωPBE-D3(BJ)": 5.2, "ωB97M-V in C-PCM": 0.3}, "energy_without_thermal_terms_by_ωB97M-V_kJ_per_mol": -85.1, "centre": "Si2", "centre's_charge": 1.84, "centre's_neighbours": [{"atoms": "Si2–N5", "group": "NH₃, which leaves", "length_ang": 2.498, "bond_order": 0.18, "charge": -0.8, "hydrogen_bonds_accepted": 0}, {"atoms": "Si2–O1", "group": "OH", "length_ang": 1.673, "bond_order": 0.7, "charge": -0.92, "hydrogen_bonds_accepted": 0, "angle_from_the_leaving_atom": 78}, {"atoms": "Si2–O3", "group": "OH", "length_ang": 1.681, "bond_order": 0.67, "charge": -0.89, "hydrogen_bonds_accepted": 1, "angle_from_the_leaving_atom": 77}, {"atoms": "Si2–O4", "group": "O", "length_ang": 1.595, "bond_order": 0.92, "charge": -1.04, "hydrogen_bonds_accepted": 3, "angle_from_the_leaving_atom": 84}, {"atoms": "Si2–O11", "group": "OH", "length_ang": 1.722, "bond_order": 0.62, "charge": -0.9, "hydrogen_bonds_accepted": 1, "angle_from_the_leaving_atom": 171}]}, {"point": "the products' complex", "molecules": "SiH₃O₄⁻ + NH₃ + 6 H₂O", "free_energy_at_25_C_kJ_per_mol": {"ωB97M-V": -55.4, "PBE0-D3(BJ)": -58.9, "r²SCAN-D4": -67.3, "LC-ωPBE-D3(BJ)": -50.2, "ωB97M-V in C-PCM": -56.0}, "energy_without_thermal_terms_by_ωB97M-V_kJ_per_mol": -142.4, "centre": "Si2", "centre's_charge": 1.86, "centre's_neighbours": [{"atoms": "Si2–N5", "group": "NH₃, which leaves", "length_ang": 3.675, "bond_order": 0, "charge": -0.82, "hydrogen_bonds_accepted": 1}, {"atoms": "Si2–O1", "group": "OH", "length_ang": 1.661, "bond_order": 0.7, "charge": -0.95, "hydrogen_bonds_accepted": 1}, {"atoms": "Si2–O3", "group": "OH", "length_ang": 1.654, "bond_order": 0.73, "charge": -0.95, "hydrogen_bonds_accepted": 0}, {"atoms": "Si2–O4", "group": "O", "length_ang": 1.602, "bond_order": 0.89, "charge": -1.05, "hydrogen_bonds_accepted": 3}, {"atoms": "Si2–O6", "group": "OH", "length_ang": 1.652, "bond_order": 0.73, "charge": -0.95, "hydrogen_bonds_accepted": 0}]}], "barrier": {"at_25_C_kJ_per_mol": {"ωB97M-V": 49.5, "PBE0-D3(BJ)": 53.2, "r²SCAN-D4": 46.0, "LC-ωPBE-D3(BJ)": 46.6, "ωB97M-V in C-PCM": 56.5}, "range_over_the_methods_kJ_per_mol": 10.5, "that_range_as_percent_of_ωB97M-V's_barrier": 21, "by_ωB97M-V_it_runs": "from the reactants' complex to saddle 1", "its_parts_by_ωB97M-V_kJ_per_mol": {"energy_in_a_vacuum": 90.1, "the_continuum": -36.9, "zero_point_energy": -2.5, "thermal_enthalpy": -0.5, "minus_T_times_entropy": -0.7}, "the_same_rise_by_the_structures'_B3LYP-D4_kJ_per_mol": 60.0}, "rates": [{"celsius": 25, "barrier_by_ωB97M-V_kJ_per_mol": 49.5, "log10_of_the_rate_per_second_with_1_mol_per_L_of_etchant": {"ωB97M-V": 4.1, "PBE0-D3(BJ)": 3.5, "r²SCAN-D4": 4.7, "LC-ωPBE-D3(BJ)": 4.6, "ωB97M-V in C-PCM": 2.9}, "log10_of_the_dilute_rate_constant_from_the_separate_reactants_by_ωB97M-V_L_per_mol_s": 5.7}, {"celsius": 80, "barrier_by_ωB97M-V_kJ_per_mol": 53.1, "log10_of_the_rate_per_second_with_1_mol_per_L_of_etchant": {"ωB97M-V": 5.0, "PBE0-D3(BJ)": 5.0, "r²SCAN-D4": 6.0, "LC-ωPBE-D3(BJ)": 4.7, "ωB97M-V in C-PCM": 4.5}}], "net_reaction": {"about": "That bond's reaction with the neutral reagent, between separate molecules in the continuum with no explicit water, each at 1 mol/L but for water, which is pure. Against eight measured equilibria, ωB97M-V's net reactions are 28 kJ/mol (109%) too favourable for the four in which HF replaces a borate's OH, and 6 (47%) off on average for the rest.", "smiles": "N[Si](O)(O)O + O >> N + O[Si](O)(O)O", "free_energy_at_25_C_kJ_per_mol": {"ωB97M-V": -44.4, "PBE0-D3(BJ)": -42.2, "r²SCAN-D4": -47.3, "LC-ωPBE-D3(BJ)": -41.1, "CCSD(T)": -44.9, "ωB97M-V in C-PCM": -50.0}, "energy_without_thermal_terms_by_ωB97M-V_kJ_per_mol": -36.4}, "other_saddles_or_held_points": {"about": "These are the structures' own B3LYP-D4 energies, with no thermal terms, above the reactants' complex. None is on the paths above.", "list": [{"between": ["intermediate 1", "an adduct"], "is_a_saddle": true, "energy_kJ_per_mol": 33.0, "changing_bonds_ang": ["O–H 1.16", "O–H 1.27"]}, {"between": ["an adduct", "an adduct"], "is_a_saddle": true, "energy_kJ_per_mol": 62.9, "changing_bonds_ang": ["N–H 1.36", "O–H 1.17"]}, {"between": ["the reactants' complex", "an adduct"], "is_a_saddle": true, "energy_kJ_per_mol": 85.9, "changing_bonds_ang": ["Si–O 2.04", "O–H 1.12", "O–H 1.71", "O–H 1.31"]}]}, "starts_in_the_search": 9287, "series": ["Si–NH₂, with NH₂ or OH on the centre, in which what changes is the number of OH groups on the centre", "Si(OH)₃ bound to N, in which what changes is the group that leaves", "M(OH)₃–NH₂, in which what changes is the element M", "Si(OH)₃–NH₂ with each etchant"], "structures_ang": {"the separate cluster": ["N -0.417 1.092 0.897", "Si 0.075 -0.104 -0.197", "O 1.586 -0.743 -0.027", "O -1.065 -1.280 -0.042", "O 0.206 0.508 -1.717", "H -0.840 0.843 1.788", "H 0.068 1.985 0.951", "H 1.810 -1.150 0.822", "H -0.874 -2.156 -0.409", "H -0.549 1.004 -2.066"], "the reactants' complex": ["O -0.744 -0.068 0.097", "Si -0.230 -0.971 -1.120", "O -1.184 -2.296 -1.396", "O -0.252 -0.241 -2.604", "N 1.437 -1.401 -0.820", "O 1.076 2.184 -2.460", "O -2.431 -3.315 0.847", "O 0.750 -0.124 2.291", "O 1.873 2.257 1.411", "O 2.979 0.966 -0.849", "O -0.443 2.527 -0.149", "O -2.850 -0.714 1.511", "H -1.275 2.988 0.029", "H -1.612 -2.716 -0.612", "H 0.233 0.618 -2.655", "H 1.862 -2.021 -1.512", "H 1.628 -1.789 0.105", "H 1.854 1.818 -1.973", "H -2.679 -2.415 1.185", "H -3.271 -3.749 0.637", "H 0.145 -0.040 3.043", "H 0.159 -0.130 1.478", "H 1.556 1.434 1.854", "H 1.078 2.546 0.911", "H 2.465 0.111 -0.832", "H 2.694 1.431 -0.029", "H -0.633 1.539 -0.049", "H 0.488 2.490 -1.733", "H -2.046 -0.430 0.968", "H -2.629 -0.491 2.427"], "saddle 1": ["O 1.005 1.474 2.286", "Si 0.581 0.451 1.048", "O 1.704 0.182 -0.127", "O -0.929 -0.013 0.849", "N 1.192 -1.056 2.068", "O -2.200 0.594 -1.455", "O 0.954 -2.100 -1.629", "O -2.415 -0.417 3.011", "O 1.448 1.827 -2.075", "O -1.261 -2.520 0.034", "O 0.118 2.352 -0.020", "O -0.085 0.025 -3.269", "H 0.842 2.408 2.087", "H 1.716 0.816 -0.932", "H -1.752 0.370 -0.596", "H 2.179 -0.986 2.338", "H 1.092 -1.930 1.542", "H -1.512 0.407 -2.132", "H 1.331 -1.368 -1.093", "H 0.156 -2.365 -1.114", "H -1.180 -1.574 0.359", "H -1.853 -0.233 2.202", "H 0.654 -1.173 2.933", "H 2.198 2.367 -2.360", "H -2.488 0.438 3.458", "H -2.085 -2.540 -0.474", "H 0.641 2.297 -0.920", "H -0.820 2.320 -0.265", "H 0.535 0.735 -2.927", "H 0.235 -0.790 -2.826"], "intermediate 1": ["O 0.950 1.361 2.500", "Si 0.599 0.577 1.042", "O 1.924 0.031 0.126", "O -0.898 0.031 0.770", "N 0.998 -1.113 2.137", "O -2.177 0.608 -1.492", "O 1.056 -2.080 -1.526", "O -2.427 -0.402 2.868", "O 1.201 2.164 -2.504", "O -1.230 -2.449 0.009", "O 0.524 2.079 0.101", "O -0.078 -0.186 -3.278", "H 0.960 2.324 2.399", "H 2.209 0.657 -0.554", "H -1.697 0.439 -0.629", "H 1.934 -1.116 2.550", "H 0.918 -1.959 1.568", "H -1.531 0.321 -2.171", "H 1.462 -1.399 -0.945", "H 0.236 -2.331 -1.038", "H -1.131 -1.490 0.322", "H -1.834 -0.210 2.076", "H 0.328 -1.211 2.904", "H 0.805 2.952 -2.904", "H -2.406 0.410 3.394", "H -2.019 -2.447 -0.553", "H 0.921 2.187 -1.547", "H -0.351 2.490 0.152", "H 0.416 0.640 -3.063", "H 0.340 -0.879 -2.716"], "saddle 2": ["O 1.057 1.386 2.440", "Si 0.590 0.810 0.941", "O 1.865 0.232 0.011", "O -0.839 0.113 0.832", "N 1.218 -1.293 2.133", "O -2.322 0.563 -1.365", "O 1.042 -1.929 -1.571", "O -2.180 -0.433 3.045", "O 0.939 2.329 -2.590", "O -1.113 -2.400 0.117", "O 0.431 2.301 0.094", "O -0.280 -0.097 -3.248", "H 1.128 2.352 2.465", "H 2.178 0.861 -0.656", "H -1.785 0.439 -0.534", "H 2.176 -1.297 2.488", "H 1.115 -2.111 1.531", "H -1.695 0.316 -2.077", "H 1.431 -1.220 -1.012", "H 0.267 -2.227 -1.038", "H -1.017 -1.440 0.413", "H -2.387 -1.376 2.973", "H 0.597 -1.432 2.932", "H 0.487 3.081 -3.000", "H -1.657 -0.225 2.213", "H -1.943 -2.424 -0.381", "H 0.718 2.386 -1.626", "H -0.412 2.753 0.247", "H 0.189 0.750 -3.067", "H 0.202 -0.769 -2.712"], "the products' complex": ["O 0.688 -1.301 -1.111", "Si -0.603 -1.383 -0.069", "O -0.372 -2.619 1.005", "O -0.853 0.034 0.637", "N 2.840 -0.099 0.008", "O -1.880 -1.926 -0.965", "O -2.706 0.209 -2.556", "O 0.505 0.555 2.822", "O 0.033 0.775 -2.893", "O 1.540 -1.960 2.887", "O -3.105 1.270 -0.009", "O 0.225 2.197 -0.494", "H 1.515 -0.862 -0.719", "H 0.323 -2.459 1.688", "H -0.174 1.388 -0.055", "H 3.588 -0.738 0.286", "H 2.526 0.375 0.859", "H 3.266 0.614 -0.587", "H -2.921 0.713 -1.737", "H -1.784 0.479 -2.775", "H 1.124 1.264 2.596", "H -0.027 0.388 1.980", "H 0.115 1.442 -2.173", "H 0.316 -0.047 -2.432", "H 2.419 -1.968 2.479", "H 1.278 -1.003 2.922", "H -2.931 2.217 0.095", "H -2.261 0.813 0.291", "H -0.439 2.893 -0.383", "H -2.246 -1.263 -1.597"]}, "run_times": ["search by a learned potential (OrbMol-v2) plus a model of solvation (30 atoms): 1,017 s on 32 vCPUs (AMD EPYC).", "convergence of saddles, with the descents to their ends, by B3LYP-D4 in C-PCM water, in PySCF, 7 runs (30 atoms): 442 to 1,909 s each on 8 vCPUs (AMD EPYC, Intel Xeon).", "relaxation of the lowest candidates by B3LYP-D4 in C-PCM water, in PySCF, 3 runs (30 atoms): 438 to 757 s each on 8 vCPUs (AMD EPYC, Intel Xeon).", "vibrations by B3LYP-D4 in C-PCM water, in PySCF, 6 runs (30 atoms): 482 to 782 s each on 32 vCPUs (AMD EPYC, Intel Xeon).", "def2-TZVPD single points in PySCF, in four functionals in SMD water, and in ωB97M-V also in C-PCM and a vacuum, 14 runs (3 to 30 atoms): 14 to 1,521 s each on 4 vCPUs (AMD EPYC, Intel Xeon).", "search by a learned potential (OrbMol-v2) plus a model of solvation, 4 runs (3 to 10 atoms): 10 to 237 s each on 4 vCPUs (AMD EPYC).", "relaxation of the lowest candidates by B3LYP-D4 in C-PCM water, in PySCF, 5 runs (3 to 20 atoms): 17 to 267 s each on 4 vCPUs (AMD EPYC, Intel Xeon).", "vibrations by B3LYP-D4 in C-PCM water, in PySCF, 4 runs (3 to 10 atoms): 7 to 106 s each on 4 vCPUs (AMD EPYC).", "search by a learned potential (OrbMol-v2) plus a model of solvation (20 atoms): 803 s on 16 vCPUs (AMD EPYC).", "vibrations by B3LYP-D4 in C-PCM water, in PySCF (20 atoms): 323 s on 16 vCPUs (AMD EPYC)."]}